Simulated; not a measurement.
{"formula": "Y3Ru2Ge4", "space_group": "C2/m", "property": "Mössbauer parameters", "of": {"nucleus": "99Ru"}, "method": {"name": "r²SCAN", "program": "dft", "known_error": "In our tests its isomer shifts missed 11 measured ones by 0.06 mm/s on average, of a range of 1.9."}, "notes": ["The parameters are for atoms at rest. Velocities are for the γ ray of 89.4 keV. The coupling is eQVzz, for the excited level's tabulated quadrupole moment Q of +231 mb (Stone, IAEA, INDC(NDS)-0833, 2021).", "The isomer shift is against Ru metal, from the density at the nucleus by a straight line that is fitted to the measured shifts of 11 sites. Four of those are complex ions, which we calculated in salts of our own choice. We haven't compared this nucleus's calculated couplings with measured ones."], "values": {"sites": {"Ru": {"isomer_shift_mm_per_s": -0.4, "quadrupole_coupling_mm_per_s": 0.36, "Vzz_1e21_V_per_m2": 4.62, "asymmetry": 0.28, "Vzz_axis": "at 55° to its shortest bond (to Ge)"}}}, "structure": {"cell": {"a": 10.734, "b": 4.311, "c": 8.148, "beta": 109.37}, "sites": [["Y", "2a", 0, 0, 0], ["Y", "4i", 0.3781, 0, 0.3034], ["Ru", "4i", 0.3177, 0, 0.6399], ["Ge", "4i", 0.096, 0, 0.4043], ["Ge", "4i", 0.2863, 0, 0.9211]], "relaxed_in": "r²SCAN", "starting_structure": "a calculated one from the Alexandria database"}, "ground_state": {"method": "r²SCAN", "program": "dft", "energy_above_hull_meV_per_atom": 3, "magnetic_order": "none"}, "notes_on_the_results": {"notes": ["By Löwdin's projections, Ru's d orbitals hold 7.50 electrons, and dxy + dx²−y² − (dxz + dyz)/2 − dz² is +0.07, with z along the axis of Vzz. These counts move charge from anions to cations, so they compare only between sites with like neighbours, and to about 0.03 electron. A positive imbalance makes Vzz more positive, but uneven p orbitals, which aren't counted, often outweigh it."]}, "run_times": {"this_property": ["r²SCAN single point with electric field gradients, 2 runs (9 atoms): 23 s (1,200 k-points) and 32 s (2,304 k-points) on 16 vCPUs (AMD EPYC).", "r²SCAN single point (9 atoms, 480 k-points): 12 s on 16 vCPUs (AMD EPYC).", "Together these used 18 vCPU-minutes."]}}